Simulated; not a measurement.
{"formula": "MnB2", "space_group": "P6/mmm", "property": "sound speeds, the Debye temperature, and rough estimates of the thermal conductivity", "method": {"name": "Christoffel's equation for sound, starting from the crystal as relaxed in LAK", "program": "VASP 6.6.1", "run_in": "LAK", "by_quantity": ["Debye temperature, longitudinal speed of sound, transverse speed of sound: LAK, from the elastic constants"], "in_general": "The elastic constants, from strained cells in the ground state's own method, give the speeds and the Debye temperature. Cahill's model gives the conductivity of a glass, and Slack's formula a rough one for the crystal, with no scattering calculated and the anharmonicity guessed from Poisson's ratio. In our test on 51 measured crystals, with r²SCAN's elastic constants, Slack's was typically off by a factor of 2.6, either way. The ground state's own program gives the stresses. Our own scripts fit the elastic constants to them, and apply the published formulas."}, "structure": {"cell": {"a": 3.023, "c": 3.117}, "sites": [["Mn", "1a", 0, 0, 0], ["B", "2d", "1/3", "2/3", 0.5]], "relaxed_in": "LAK", "starting_structure": "a measured one from the Crystallography Open Database"}, "values": {"longitudinal_sound_speed_of_a_polycrystal_in_km/s": 8.91, "shear_sound_speed_of_a_polycrystal_in_km/s": 5.7, "Debye_mean_of_the_sound_speeds_in_km/s": 6.16, "highest_sound_speed_in_any_direction_in_km/s": 10.31, "lowest_sound_speed_in_any_direction_in_km/s": 4.88, "acoustic_impedance_of_a_polycrystal_in_MRayl": 45.9, "Debye_temperature_from_the_elastic_constants_in_K": 909, "least_lattice_thermal_conductivity_at_300_K_by_Cahill's_model_in_W/(m_K)": 1.79, "lattice_thermal_conductivity_at_300_K_by_Slack's_formula_in_W/(m_K)": null}, "notes_on_the_results": {"notes": ["Sound, from the elastic constants by VASP's LAK: in a polycrystal 8.91 km/s lengthwise and 5.70 in shear, from a bulk modulus of 186 GPa, a shear modulus of 167 GPa and a density of 5.16 g/cm³. Its acoustic impedance is 45.9 MRayl.", "The three waves' speeds in km/s are 10.31, 6.60 and 4.88 along a; 7.63, 4.88 and 4.88 along c. Over all directions they range from 4.88 to 10.31.", "Debye temperature: 909 K, from a mean speed of 6.16 km/s, which is over the single crystal's directions and weights the slowest waves most.", "Cahill's model gives 1.79 W/(m K) at 300 K for the conductivity that its lattice would have as a glass, which is roughly the least that it could have.", "In LAK it is a metal, whose electrons carry and scatter heat, so Slack's estimate is left out."]}, "run_times": {"this_calculation": ["The learned potential PET-OMat, finite-difference Hessian to precondition DFT's relaxation, 5 runs (6 atoms): 1 to 10 s each on 4 vCPUs (AMD EPYC), summing to 23 s.", "VASP, LAK relaxation in a fixed cell for the elastic constants, 3 runs (6 atoms, 5,324 k-points, spin-polarised, 1 step): 3.5 to 4.2 min each on 16 vCPUs, summing to 12 min.", "VASP, LAK relaxation in a fixed cell for the elastic constants, 2 runs (6 atoms, 5,324 k-points, spin-polarised, 3 steps): 15 to 22 min each on 32 vCPUs (AMD EPYC).", "Together these used 23 vCPU-hours."]}}